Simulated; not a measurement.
{"material": "amorphous B₀.₇Al₀.₃O₁.₅ on monolayer WS₂", "family": "amorphous insulators on monolayer channels", "design": {"channel": "WS2", "host": "B", "guest": "Al", "share": 0.3, "nitrogen": 0}, "what": "one periodic stack of amorphous B₀.₇Al₀.₃O₁.₅ and monolayer WS₂, with two interfaces", "formula": "Al17W12B39H8O88S24", "method": "A stack is periodic, with one perfect trigonal prismatic sheet of 12 formula units between the two faces of a film of the insulator. The film was melted and quenched alone by the learned potential PET-MAD, with every mass set to 25 u, and four hydrogens on each face, which extra anions balance (two H₂O in an oxide). Restraints kept it within 21 Å, the anions apart, and each hydrogen on an anion near its face. That potential, with D3's dispersion, laid the sheet on the film and set the stack's height. Then r²SCAN+rVV10 relaxed its atoms for up to about eight steps at Γ, and r²SCAN at one other k-point lined up the sheet and the film's middle by the potentials at their atoms. The insulator's edges are medians over 6 cells of the glass alone, which PET-MAD quenched and r²SCAN relaxed. They are from PBE0 with 1/ε∞ of exact exchange, in one snapshot of PET-MAD's zero-point and 300 K vibrations. The sheet is cut from the 2H crystal, as r²SCAN+rVV10 relaxes that. Its edges are the free sheet's in HSE06, each moved as spin–orbit coupling moves r²SCAN's. The code is our DFT code, but for the crystal, the spin–orbit shifts and the glass's ε∞, which are VASP's.", "check_against_measurements": {"summary": "This method failed its check, against 20 barriers for holes by photoemission on MoS₂ and WS₂ of one or more layers. A change of insulator was 1.31 eV off (root mean square), where 0.5 was allowed and predicting no change gives 1.28. The values were 1.0 eV off, and the worst, one each of TiO₂ and ZnO, 2.5 eV. Three changes of channel on silica were 0.95 eV off, against 0.57. Six conduction edges by internal photoemission were from 0.4 eV too low to 1.4 eV too high. These figures are from before hydrogen was tethered to the anions in the melt. The channel's gap, which the barrier for electrons subtracts, is unchecked, as are the density, the permittivity and the bonds.", "properties": {}}, "caveats": ["The barriers rest on the dipoles of the film's faces, which the potential and the assumed amount of hydrogen set, and the standard errors leave that out. The potential feels no long-range field, and nothing keeps a film unpolarised. So a stack's barriers are for the film's middle, between faces whose own can differ by 2 eV. An insulator that is grown on a sheet may meet it quite differently, and its screening of the sheet's gap isn't included.", "A stack has a gap if r²SCAN gives it over 0.3 eV at its one k-point. The others are averaged in, and the mean is unsound if they are the majority.", "By our own rule, a cell is partly crystallised if its cations' strongest Bragg peak is over half a perfect crystal's. Glassy ones have 0.15 to 0.4 of it, and some lie between.", "The hybrid's gaps of these glasses can miss those of real films by about 2 eV either way. Silica's is 9.9 eV against a measured 8.9 (Afanas'ev and Stesmans, 2000).", "The quick quench leaves defects in some films, such as molecules of water, or silicon with under four anions."], "this_stack": {"electron_barrier_ev": 2.026, "hole_barrier_ev": 5.129, "r2scan_gap_at_one_k_point_ev": 2.497}, "mean_of_all_stacks": {"electron_barrier_ev": 2.328, "hole_barrier_ev": 4.826, "percent_with_a_gap": 100.0}, "partly_crystallised": false, "strongest_bragg_peak_of_the_cations": 0.137, "closest_pair_across_without_hydrogen": {"atoms": "S–O", "angstrom": 3.14}, "hydrogens_on_no_anion": 0, "oxygens_with_two_or_more_hydrogens": 1, "quench_ps": 14.7, "structure_from_learned_potential": {"lattice_angstrom": [[10.97, 0.0, 0.0], [-5.485, 9.5, 0.0], [0.0, 0.0, 26.626]], "sites_fractional": [["W", 0.1644, 0.6614, 0.049], ["S", 0.8306, 0.3276, 0.9903], ["S", 0.8311, 0.3284, 0.1076], ["W", 0.3306, 0.9944, 0.0492], ["S", 0.9971, 0.6612, 0.9904], ["S", 0.9972, 0.6618, 0.107], ["W", 0.1641, 0.1617, 0.0489], ["S", 0.8294, 0.8267, 0.9909], ["S", 0.8308, 0.8289, 0.1075], ["W", 0.3303, 0.494, 0.0486], ["S", 0.9974, 0.1614, 0.9904], ["S", 0.9972, 0.1615, 0.1074], ["W", 0.4971, 0.8283, 0.0489], ["S", 0.1643, 0.4947, 0.9902], ["S", 0.1644, 0.4946, 0.1075], ["W", 0.4969, 0.3277, 0.0491], ["S", 0.164, 0.9947, 0.9903], ["S", 0.1635, 0.9951, 0.1078], ["W", 0.6638, 0.6609, 0.0492], ["S", 0.3305, 0.3276, 0.99], ["S", 0.3302, 0.3284, 0.1077], ["W", 0.8306, 0.9948, 0.0488], ["S", 0.4976, 0.6616, 0.9902], ["S", 0.497, 0.661, 0.107], ["W", 0.6639, 0.1613, 0.049], ["S", 0.3305, 0.8279, 0.9904], ["S", 0.3309, 0.8281, 0.108], ["W", 0.8305, 0.494, 0.0489], ["S", 0.497, 0.161, 0.9904], ["S", 0.4973, 0.1616, 0.1078], ["W", 0.9973, 0.8283, 0.0489], ["S", 0.664, 0.4947, 0.9904], ["S", 0.6643, 0.4951, 0.1077], ["W", 0.9974, 0.3281, 0.0488], ["S", 0.6641, 0.9946, 0.9902], ["S", 0.6643, 0.9946, 0.1076], ["Al", 0.5695, 0.8163, 0.443], ["O", 0.5959, 0.653, 0.537], ["Al", 0.849, 0.8773, 0.4302], ["O", 0.8832, 0.8726, 0.4935], ["Al", 0.2545, 0.8988, 0.3136], ["O", 0.2206, 0.4951, 0.3496], ["B", 0.9104, 0.1553, 0.7916], ["O", 0.325, 0.7932, 0.3216], ["B", 0.866, 0.4561, 0.6498], ["O", 0.0104, 0.0515, 0.4092], ["O", 0.4475, 0.5694, 0.7435], ["O", 0.1048, 0.1677, 0.2194], ["O", 0.9545, 0.2384, 0.4268], ["Al", 0.2403, 0.6467, 0.746], ["O", 0.3587, 0.5018, 0.8542], ["B", 0.4499, 0.1945, 0.3594], ["O", 0.5659, 0.9612, 0.3074], ["O", 0.2437, 0.3088, 0.7307], ["O", 0.4357, 0.4464, 0.6417], ["B", 0.5583, 0.1647, 0.477], ["B", 0.1196, 0.6265, 0.6468], ["Al", 0.3835, 0.6097, 0.3739], ["O", 0.806, 0.5356, 0.6568], ["O", 0.8141, 0.1738, 0.7678], ["B", 0.2706, 0.3593, 0.8563], ["B", 0.8623, 0.6266, 0.2443], ["B", 0.1479, 0.344, 0.7488], ["O", 0.5388, 0.378, 0.7322], ["O", 0.7841, 0.7297, 0.6359], ["O", 0.2809, 0.7478, 0.8016], ["O", 0.2782, 0.2942, 0.4767], ["O", 0.405, 0.7276, 0.4211], ["O", 0.69, 0.2031, 0.3249], ["Al", 0.6261, 0.0112, 0.5538], ["Al", 0.1518, 0.0905, 0.3636], ["O", 0.0465, 0.8659, 0.5515], ["O", 0.2377, 0.7086, 0.6235], ["B", 0.5724, 0.571, 0.4302], ["O", 0.4647, 0.2013, 0.466], ["O", 0.2698, 0.0275, 0.5823], ["O", 0.9017, 0.7855, 0.3898], ["B", 0.1218, 0.1923, 0.2699], ["B", 0.2553, 0.7981, 0.8484], ["O", 0.5782, 0.3127, 0.3648], ["B", 0.6774, 0.0524, 0.7636], ["O", 0.7769, 0.151, 0.5979], ["O", 0.1341, 0.0979, 0.2991], ["B", 0.7658, 0.5951, 0.8091], ["Al", 0.669, 0.5414, 0.5235], ["O", 0.0001, 0.7692, 0.6689], ["O", 0.6143, 0.5294, 0.8095], ["O", 0.5421, 0.5615, 0.2302], ["O", 0.7868, 0.3138, 0.6583], ["O", 0.3361, 0.3343, 0.5632], ["B", 0.164, 0.3636, 0.3361], ["B", 0.7076, 0.7436, 0.6728], ["O", 0.0505, 0.2205, 0.7753], ["O", 0.8064, 0.5622, 0.2893], ["O", 0.6439, 0.1469, 0.4454], ["O", 0.0508, 0.7788, 0.7567], ["O", 0.9495, 0.9732, 0.8973], ["B", 0.7011, 0.3194, 0.3481], ["Al", 0.4749, 0.8686, 0.8228], ["O", 0.5894, 0.481, 0.4618], ["O", 0.4535, 0.4972, 0.4012], ["O", 0.8796, 0.0652, 0.8314], ["B", 0.3553, 0.1256, 0.6164], ["O", 0.8004, 0.1144, 0.5171], ["O", 0.4977, 0.2005, 0.6078], ["O", 0.4368, 0.0774, 0.333], ["B", 0.0111, 0.791, 0.3668], ["O", 0.3758, 0.8596, 0.8756], ["O", 0.3924, 0.7544, 0.711], ["O", 0.3733, 0.6462, 0.2186], ["O", 0.2227, 0.9207, 0.2527], ["B", 0.9232, 0.7975, 0.523], ["O", 0.305, 0.1495, 0.6607], ["O", 0.594, 0.7653, 0.6573], ["O", 0.3389, 0.1959, 0.3815], ["O", 0.0061, 0.6764, 0.3435], ["O", 0.2532, 0.0672, 0.7455], ["B", 0.8673, 0.6788, 0.6527], ["B", 0.6217, 0.7822, 0.5396], ["O", 0.4978, 0.7238, 0.3269], ["B", 0.9638, 0.0165, 0.8491], ["O", 0.0144, 0.2587, 0.5665], ["O", 0.847, 0.6553, 0.5276], ["Al", 0.0302, 0.8231, 0.816], ["O", 0.1342, 0.7958, 0.8585], ["O", 0.3326, 0.9613, 0.6859], ["B", 0.8817, 0.5588, 0.3298], ["B", 0.8761, 0.1797, 0.5583], ["B", 0.2965, 0.0585, 0.6992], ["O", 0.8277, 0.4362, 0.3562], ["O", 0.6343, 0.378, 0.5477], ["B", 0.6026, 0.8511, 0.6204], ["O", 0.6934, 0.8821, 0.58], ["O", 0.6531, 0.7127, 0.432], ["Al", 0.3719, 0.8448, 0.6596], ["O", 0.5675, 0.1347, 0.5318], ["Al", 0.5625, 0.7709, 0.733], ["O", 0.8036, 0.6936, 0.2188], ["O", 0.5794, 0.0329, 0.7984], ["B", 0.0304, 0.1879, 0.4069], ["O", 0.0004, 0.5118, 0.6298], ["O", 0.975, 0.6218, 0.2266], ["B", 0.3271, 0.3813, 0.6099], ["B", 0.6317, 0.4508, 0.7661], ["O", 0.5207, 0.913, 0.6147], ["O", 0.7134, 0.7387, 0.7222], ["O", 0.1288, 0.3135, 0.2883], ["B", 0.5029, 0.664, 0.2218], ["B", 0.0534, 0.7402, 0.7111], ["B", 0.8397, 0.2345, 0.6412], ["B", 0.0637, 0.2903, 0.6159], ["B", 0.5673, 0.078, 0.3204], ["O", 0.6373, 0.7827, 0.2132], ["O", 0.1493, 0.3047, 0.8849], ["B", 0.2515, 0.2477, 0.5243], ["O", 0.775, 0.5036, 0.7743], ["Al", 0.4834, 0.583, 0.8088], ["O", 0.1496, 0.4648, 0.7506], ["O", 0.1443, 0.9165, 0.3613], ["B", 0.5652, 0.2465, 0.5633], ["B", 0.4594, 0.8203, 0.3182], ["B", 0.6749, 0.6798, 0.2218], ["O", 0.8559, 0.7074, 0.8333], ["O", 0.5688, 0.8534, 0.51], ["O", 0.6593, 0.9606, 0.7269], ["O", 0.7368, 0.9599, 0.4262], ["O", 0.1455, 0.1118, 0.5342], ["O", 0.9831, 0.4861, 0.8833], ["Al", 0.4175, 0.4227, 0.7064], ["B", 0.1501, 0.0014, 0.5561], ["Al", 0.1941, 0.1596, 0.7802], ["O", 0.0551, 0.9991, 0.8165], ["O", 0.115, 0.6555, 0.7014], ["O", 0.1985, 0.3615, 0.6277], ["O", 0.5476, 0.7653, 0.8049], ["Al", 0.4187, 0.3226, 0.4392], ["O", 0.1422, 0.2605, 0.3737], ["O", 0.2946, 0.2692, 0.8287], ["O", 0.9661, 0.2505, 0.6545], ["Al", 0.7898, 0.1266, 0.4499], ["H", 0.1837, 0.981, 0.2471], ["H", 0.0995, 0.2417, 0.2019], ["H", 0.0194, 0.6803, 0.1977], ["H", 0.3708, 0.7309, 0.2115], ["H", 0.0204, 0.952, 0.9085], ["H", 0.927, 0.4426, 0.8539], ["H", 0.0179, 0.5859, 0.879], ["H", 0.132, 0.3772, 0.8975]]}, "structure_after_r2scan": {"lattice_angstrom": [[10.97, 0.0, 0.0], [-5.485, 9.5, 0.0], [0.0, 0.0, 26.626]], "sites_fractional": [["W", 0.0964, 0.6563, 0.0492], ["S", 0.7626, 0.3229, 0.9903], ["S", 0.7628, 0.3228, 0.1081], ["W", 0.2634, 0.9893, 0.0495], ["S", 0.9294, 0.6561, 0.9903], ["S", 0.9297, 0.6561, 0.1082], ["W", 0.0959, 0.1567, 0.0493], ["S", 0.7618, 0.8219, 0.9905], ["S", 0.7628, 0.8231, 0.1084], ["W", 0.2629, 0.4893, 0.0489], ["S", 0.9293, 0.1565, 0.9902], ["S", 0.929, 0.1563, 0.1081], ["W", 0.4293, 0.8227, 0.049], ["S", 0.0962, 0.4896, 0.9901], ["S", 0.0964, 0.4893, 0.1081], ["W", 0.4294, 0.3225, 0.0494], ["S", 0.0969, 0.9895, 0.991], ["S", 0.0961, 0.9896, 0.1083], ["W", 0.5959, 0.6561, 0.0495], ["S", 0.2632, 0.3225, 0.9902], ["S", 0.2628, 0.3233, 0.1082], ["W", 0.7627, 0.9895, 0.0492], ["S", 0.4297, 0.6563, 0.99], ["S", 0.4285, 0.6559, 0.1079], ["W", 0.596, 0.156, 0.0492], ["S", 0.2627, 0.8228, 0.9903], ["S", 0.2629, 0.8225, 0.1084], ["W", 0.7627, 0.4895, 0.0493], ["S", 0.4294, 0.1559, 0.9903], ["S", 0.4297, 0.1562, 0.1084], ["W", 0.9289, 0.8225, 0.0494], ["S", 0.5959, 0.4894, 0.9904], ["S", 0.5961, 0.4895, 0.1084], ["W", 0.9294, 0.3228, 0.0491], ["S", 0.5961, 0.9895, 0.9901], ["S", 0.5959, 0.9892, 0.1081], ["Al", 0.602, 0.825, 0.4409], ["O", 0.6184, 0.6558, 0.5354], ["Al", 0.8833, 0.8859, 0.4293], ["O", 0.9102, 0.8752, 0.4927], ["Al", 0.2905, 0.9164, 0.3066], ["O", 0.2333, 0.5032, 0.3564], ["B", 0.9151, 0.1494, 0.7818], ["O", 0.349, 0.799, 0.3045], ["B", 0.8817, 0.458, 0.6515], ["O", 0.0479, 0.0591, 0.4112], ["O", 0.4619, 0.565, 0.7433], ["O", 0.1084, 0.1972, 0.2228], ["O", 0.9917, 0.2439, 0.4325], ["Al", 0.2487, 0.6429, 0.7456], ["O", 0.3577, 0.5043, 0.8514], ["B", 0.4794, 0.1942, 0.3601], ["O", 0.5958, 0.9546, 0.3139], ["O", 0.2583, 0.3055, 0.7282], ["O", 0.4594, 0.4456, 0.643], ["B", 0.5892, 0.1726, 0.477], ["B", 0.1325, 0.6325, 0.6472], ["Al", 0.4056, 0.6119, 0.3735], ["O", 0.8214, 0.5357, 0.662], ["O", 0.8216, 0.1687, 0.7558], ["B", 0.2656, 0.3618, 0.8513], ["B", 0.8857, 0.6687, 0.255], ["B", 0.1593, 0.3396, 0.7435], ["O", 0.5532, 0.3735, 0.7365], ["O", 0.7925, 0.7202, 0.6327], ["O", 0.2935, 0.7491, 0.7996], ["O", 0.3104, 0.3021, 0.4769], ["O", 0.4398, 0.7424, 0.4169], ["O", 0.7218, 0.1954, 0.3332], ["Al", 0.6487, 0.0136, 0.5542], ["Al", 0.1782, 0.0972, 0.3609], ["O", 0.0708, 0.8699, 0.5526], ["O", 0.2504, 0.7144, 0.6235], ["B", 0.5992, 0.5761, 0.4287], ["O", 0.4952, 0.2073, 0.4641], ["O", 0.292, 0.0333, 0.5844], ["O", 0.9348, 0.7977, 0.3874], ["B", 0.1195, 0.2078, 0.2737], ["B", 0.2703, 0.8025, 0.8469], ["O", 0.6072, 0.3134, 0.3648], ["B", 0.6842, 0.0469, 0.7547], ["O", 0.8013, 0.1516, 0.5998], ["O", 0.139, 0.1115, 0.2992], ["B", 0.7748, 0.5924, 0.8143], ["Al", 0.6934, 0.5457, 0.523], ["O", 0.0087, 0.7738, 0.6704], ["O", 0.6239, 0.5315, 0.8119], ["O", 0.5476, 0.5118, 0.2463], ["O", 0.8059, 0.3151, 0.6588], ["O", 0.3585, 0.3356, 0.5643], ["B", 0.1732, 0.3711, 0.3427], ["B", 0.7122, 0.7324, 0.6688], ["O", 0.0564, 0.2134, 0.7674], ["O", 0.8354, 0.5689, 0.2924], ["O", 0.6796, 0.1575, 0.447], ["O", 0.0539, 0.776, 0.7582], ["O", 0.9295, 0.9732, 0.8929], ["B", 0.7311, 0.3168, 0.351], ["Al", 0.4881, 0.8714, 0.8191], ["O", 0.6177, 0.4867, 0.4603], ["O", 0.4784, 0.5016, 0.4005], ["O", 0.8768, 0.0573, 0.8208], ["B", 0.3805, 0.1308, 0.6181], ["O", 0.8249, 0.1144, 0.519], ["O", 0.5223, 0.2042, 0.6082], ["O", 0.4685, 0.0736, 0.3373], ["B", 0.0422, 0.7974, 0.3645], ["O", 0.3936, 0.8679, 0.8723], ["O", 0.4007, 0.7457, 0.7097], ["O", 0.3286, 0.5174, 0.2314], ["O", 0.286, 0.9966, 0.2527], ["B", 0.9487, 0.8009, 0.5234], ["O", 0.3323, 0.1551, 0.6628], ["O", 0.596, 0.7493, 0.6528], ["O", 0.3666, 0.198, 0.3795], ["O", 0.034, 0.6753, 0.3479], ["O", 0.2629, 0.0638, 0.7463], ["B", 0.8785, 0.6778, 0.654], ["B", 0.6439, 0.785, 0.5382], ["O", 0.5033, 0.7085, 0.3211], ["B", 0.959, 0.0141, 0.8448], ["O", 0.0384, 0.2635, 0.5672], ["O", 0.8714, 0.6587, 0.5283], ["Al", 0.04, 0.8244, 0.8179], ["O", 0.149, 0.7982, 0.8576], ["O", 0.3508, 0.9622, 0.6878], ["B", 0.9104, 0.5614, 0.3322], ["B", 0.8999, 0.1807, 0.5602], ["B", 0.3147, 0.0595, 0.7011], ["O", 0.857, 0.435, 0.3565], ["O", 0.6554, 0.382, 0.5476], ["B", 0.6132, 0.8453, 0.6189], ["O", 0.7099, 0.8822, 0.5798], ["O", 0.6811, 0.7178, 0.4297], ["Al", 0.3879, 0.8458, 0.6602], ["O", 0.5935, 0.1405, 0.5319], ["Al", 0.5705, 0.7624, 0.7308], ["O", 0.7973, 0.7002, 0.2292], ["O", 0.5889, 0.0306, 0.79], ["B", 0.0685, 0.1955, 0.4114], ["O", 0.014, 0.5177, 0.6296], ["O", 0.026, 0.736, 0.2457], ["B", 0.3518, 0.3867, 0.6106], ["B", 0.6423, 0.4465, 0.7715], ["O", 0.5356, 0.9118, 0.6136], ["O", 0.7223, 0.7337, 0.718], ["O", 0.1124, 0.317, 0.2976], ["B", 0.4689, 0.5753, 0.2315], ["B", 0.0625, 0.7427, 0.7123], ["B", 0.8631, 0.2389, 0.6426], ["B", 0.0897, 0.3015, 0.6162], ["B", 0.5983, 0.072, 0.3271], ["O", 0.5789, 0.7064, 0.2148], ["O", 0.1334, 0.3056, 0.872], ["B", 0.2793, 0.2523, 0.5241], ["O", 0.7832, 0.4935, 0.7828], ["Al", 0.4913, 0.5835, 0.809], ["O", 0.1614, 0.461, 0.745], ["O", 0.1721, 0.923, 0.3541], ["B", 0.5889, 0.2508, 0.5636], ["B", 0.4784, 0.8148, 0.3122], ["B", 0.6565, 0.644, 0.2308], ["O", 0.8662, 0.7079, 0.8363], ["O", 0.5948, 0.8581, 0.508], ["O", 0.6638, 0.9509, 0.7189], ["O", 0.7712, 0.9683, 0.4261], ["O", 0.1733, 0.1149, 0.5322], ["O", 0.0066, 0.4773, 0.8542], ["Al", 0.435, 0.4176, 0.7077], ["B", 0.1751, 0.0058, 0.5564], ["Al", 0.2004, 0.1562, 0.7797], ["O", 0.061, 0.9993, 0.817], ["O", 0.1261, 0.66, 0.7016], ["O", 0.2254, 0.3755, 0.6269], ["O", 0.5602, 0.7665, 0.802], ["Al", 0.4468, 0.3273, 0.4378], ["O", 0.1773, 0.2721, 0.3775], ["O", 0.2993, 0.273, 0.8267], ["O", 0.9932, 0.2627, 0.655], ["Al", 0.8231, 0.1331, 0.4518], ["H", 0.2346, 0.0464, 0.2555], ["H", 0.1154, 0.2804, 0.2079], ["H", 0.059, 0.8022, 0.2182], ["H", 0.2975, 0.5841, 0.2254], ["H", 0.998, 0.9584, 0.9105], ["H", 0.9331, 0.4477, 0.8294], ["H", 0.0249, 0.5686, 0.8658], ["H", 0.1042, 0.3745, 0.878]]}, "definitions": "The barrier for holes is the channel's valence edge less the insulator's, and that for electrons is the insulator's conduction edge less the channel's. By our own rule, the glass's valence edge passes over one filled level for every 20 anions, which in oxides usually puts it 0.2 to 0.7 eV under the highest, and with nitrogen can put it further. Its conduction edge passes over up to as many empty levels that are spread over fewer than ten atoms.", "run_times": ["r²SCAN and HSE06 on the channel in our DFT code, 2 runs (3 to 12 atoms): 22 to 28 s each on 16 vCPUs (AMD EPYC, Intel Xeon).", "melt, quench and vibrations of the glass with PET-MAD, 6 runs (125 atoms): 2,327 to 3,425 s each on 4 vCPUs (AMD EPYC).", "r²SCAN relaxation of the glass in our DFT code, 6 runs (125 atoms): 206 to 721 s each on 16 vCPUs (AMD EPYC, Intel Xeon).", "levels of the glass in our DFT code, once with HSE06 and twice with dielectric-dependent PBE0, 6 runs (125 atoms): 221 to 334 s each on 16 vCPUs (AMD EPYC).", "melt and quench of the film with PET-MAD, 16 runs (152 atoms): 1,236 to 3,386 s each on 4 vCPUs (AMD EPYC, Intel Xeon).", "relaxation of the sheet on the film with PET-MAD and D3, 16 runs (188 atoms): 321 to 999 s each on 4 vCPUs (AMD EPYC, Intel Xeon).", "r²SCAN+rVV10 relaxation of the stack in our DFT code, 16 runs (188 atoms): 51 to 105 s each on 16 vCPUs (AMD EPYC)."]}